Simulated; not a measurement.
{"formula": "HfMn2Pt5", "space_group": "I4/mmm", "property": "magnetocrystalline anisotropy and orbital moments", "method": {"name": "r²SCAN with spin–orbit coupling, in the projected form, by second variation, summed by tetrahedra", "program": "dft", "known_error": "On 20 ferromagnetic metals in our tests, given their measured structures and orders, it had the measured easy direction for 16 and the anisotropy constant within a factor of two for 10, but another order can reverse its sign. r²SCAN has no unique form for spins that can tilt. On 60 random magnets with small cells, in the DFT code but with smearing, older PAW data and coarser k-meshes, the spin–orbit part in its multicollinear form, which we trust less, differed from the projected form's by a median of 21%, and had the other sign for 6. In the projected form, second variation came within 10% of self-consistent runs for 56 of the 58 of those that had both."}, "notes": ["In the calculated order, spins are opposed in all of the Mn–Mn pairs at 2.82 Å and in none at 3.99 Å. The real crystal's pattern can be another.", "With so heavy an element, second variation can be a third off a self-consistent result.", "The anisotropy is for 0 K, and includes the dipolar energy. We haven't tested the orbital moments against measurements.", "An element's sites are numbered as they come in the structure.", "The remaining notes are on the crystal's structure and ground state.", "r²SCAN can give a metal moments that are too large, or that the real one lacks, and can choose the wrong order."], "structure": {"cell": {"a": 3.99, "c": 15.485}, "sites": [["Hf", "2a", 0, 0, 0], ["Mn", "4e", 0, 0, 0.2527], ["Pt", "2b", 0, 0, 0.5], ["Pt", "8g", 0, 0.5, 0.1308]], "relaxed_in": "r²SCAN", "starting_structure": "a calculated one from the Alexandria database"}, "values": {"anisotropy_constant_MJ_per_m3": 0.76, "anisotropy_energy_meV_per_magnetic_atom": 0.29, "easy_axis": "c", "direction_is_clear_of_the_k_point_error": true, "orbital_moments_μB": {"spins along c": {"Hf": -0.012, "Mn": 0.037, "Pt1": 0.008, "Pt2": 0.003}, "spins along a": {"Hf": -0.014, "Mn": 0.03, "Pt1": 0.021, "Pt2": 0.0}}}, "ground_state": {"method": "r²SCAN", "program": "dft", "energy_above_hull_meV_per_atom": 36, "magnetic_order": "antiferromagnetic"}, "notes_on_the_results": {"notes": ["Spin–orbit coupling is added to the collinear state by second variation. In r²SCAN the spin moments within atomic spheres are Hf ±0.07, Mn ±3.98, Pt1 ±0.08 μB.", "The easy axis is c. Spins at right angles to it, along a, cost 0.293 meV per magnetic atom more, so K = 0.76 MJ/m³, to within about 0.06 from the k-points and how they are summed.", "In meV per magnetic atom, the energy along a less that along c is made of +0.186 from spin–orbit coupling in second variation with smearing, +0.028 from removing the smearing and +0.079 from the dipolar fields between the atoms (without a sample's shape). Half the change in each element's spin–orbit energy is Hf +0.224, Mn −0.273, Pt +0.274. That splits what two elements cause together equally between them, and would add up to the first part if second order were exact.", "Orbital moments are means over a site's atoms, projected on orthogonalised (Löwdin) atomic orbitals, in second variation, and positive where parallel to the atom's spin.", "The dipolar part is summed over the spin density of the run without spin–orbit coupling. It leaves out each atom's field on itself, taking an atom to be all the points that lie nearest to it.", "In its projected form, r²SCAN sees the spin density only along the direction that is being tested, so a tilt of the spins away from that direction has no exchange field.", "The finest k-mesh has 5,400 points. The directions' energies are summed on it by tetrahedra, which have no smearing but converge more slowly with the k-mesh. The density, the spin and orbital moments and the elements' shares have a Gaussian smearing of 0.1 eV. The PAW data and the cutoff, of 627 eV, are the defaults of the DFT code."]}, "run_times": {"this_property": ["r²SCAN single point (16 atoms, 200 k-points, spin-polarised): 31 s on 8 vCPUs (Intel Xeon).", "NumPy and SciPy, dipolar sum over the spin density: 4 s on 8 vCPUs (Intel Xeon).", "r²SCAN single point with force-theorem magnetic anisotropy, continued from the converged state, 2 runs (16 atoms, 200 k-points, spin-polarised): 5.8 min (1,600-point k-mesh for the non-self-consistent bands) and 12 min (5,400-point k-mesh for the non-self-consistent bands) on 8 vCPUs (Intel Xeon).", "Together these used 2.4 vCPU-hours."]}}